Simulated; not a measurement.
{"formula": "MgInCrS4", "space_group": "Imma", "property": "electronic permittivity and Born charges", "method": {"name": "HSE06 perturbation theory, with the ions held, on the structure from r²SCAN, in its magnetic order", "program": "dft", "known_error": "In our tests of HSE06 on 15 magnetic insulators, beside four in which it gave no value or didn't finish, the electronic permittivity was typically 6% from the measured one, and no crystal's mean error was much over 10%, except in two compounds of Eu, whose values were 20 and 51% too high."}, "notes": ["The indices and the reflectance, at normal incidence, hold well below the gap and above the vibrations, and the polarisability is by Clausius and Mossotti's relation. A single permittivity is a mean over directions, and the single index and the reflectance follow from the mean electronic permittivity. The principal indices are listed lowest first, and the birefringence is their spread.", "Tensors have x along a and y in the plane of a and b, and a Born tensor is that of the atom at its site's listed position, with a row for each direction of the field. An element's sites are numbered in the structure's order.", "The structure's stability wasn't tested in HSE06.", "The remaining notes are on the crystal's structure and ground state.", "r²SCAN can choose the wrong magnetic order, or give one to a crystal that really has none."], "caution": "Some of these results are doubtful; see the notes after them.", "structure": {"cell": {"a": 7.335, "b": 7.45, "c": 10.584}, "sites": [["Mg", "4e", 0, 0.25, 0.6246], ["In", "4a", 0, 0, 0], ["Cr", "4c", 0.25, 0.25, 0.25], ["S", "8h", 0, 0.0291, 0.2478], ["S", "8i", 0.2428, 0.25, 0.0199]], "relaxed_in": "r²SCAN", "starting_structure": "a calculated one from the Materials Project"}, "values": {"electronic_permittivity": 6.01, "refractive_index": 2.45, "principal_refractive_indices": [2.393, 2.449, 2.509], "birefringence": 0.116, "reflectance_below_the_gap": 0.177, "electronic_polarisability_Å3_per_formula_unit": 21.6, "electronic_permittivity_tensor": [[6.3, 0, 0], [0, 5.73, 0], [0, 0, 6.0]], "born_charges_e": [{"site": "Mg", "mean": 2.33, "tensor": [[2.08, 0, 0], [0, 2.56, 0], [0, 0, 2.36]]}, {"site": "In", "mean": 3.34, "tensor": [[2.85, 0, 0], [0, 3.79, 1.32], [0, 1.34, 3.39]]}, {"site": "Cr", "mean": 2.19, "tensor": [[3.09, 0, 0.53], [0, 1.33, 0], [0.46, 0, 2.16]]}, {"site": "S1", "mean": -1.91, "tensor": [[-2.04, 0, 0], [0, -2.05, 0.09], [0, 0.03, -1.63]]}, {"site": "S2", "mean": -2.03, "tensor": [[-1.97, 0, 0.14], [0, -1.79, 0], [0.17, 0, -2.32]]}]}, "ground_state": {"method": "r²SCAN", "program": "dft", "energy_above_hull_meV_per_atom": 24, "magnetic_order": "antiferromagnetic"}, "notes_on_the_results": {"notes": ["Those differ slightly, which adds to the error of any difference between the runs, and can by itself fail a check.", "The field's first k-mesh was too coarse, so HSE06's response is from a finer one.", "The remaining notes are on the crystal's structure and ground state.", "Without a U, the gap in r²SCAN of a compound with moments on an open d shell can be several times too narrow."]}, "run_times": {"this_property": ["HSE06 single point (28 atoms, 8 k-points, spin-polarised): 60 s on 16 vCPUs (Intel Xeon 6975P-C).", "HSE06 DFPT permittivity and Born charges with their ground state (28 atoms, 8 k-points, spin-polarised): 33 min on 32 vCPUs (Intel Xeon).", "PBEsol+U single point, 2 runs (28 atoms, spin-polarised): 17 s (3×3×3 k-mesh) and 2.0 min (72 k-points) on 4 vCPUs.", "PBEsol+U single point with band energies, 3 runs (28 atoms, 72 k-points, spin-polarised): from 50 s (bands at 16 k-points) to 2.5 min (bands at 44 k-points) on 4 vCPUs, summing to 4.8 min.", "PBEsol+U DFPT permittivity and Born charges with their ground state (28 atoms, 8 k-points, spin-polarised): 11 min on 4 vCPUs (Intel Xeon 6975P-C).", "PBEsol+U DFPT permittivity and Born charges with their ground state (28 atoms, 36 k-points, further k-points of its own for the field's response, spin-polarised): 12 min on 4 vCPUs (Intel Xeon 6975P-C).", "HSE06 DFPT permittivity and Born charges with their ground state (28 atoms, 32 k-points, further k-points of its own for the field's response, spin-polarised): 59 min on 32 vCPUs (Intel Xeon).", "Together these used 51 vCPU-hours."]}}